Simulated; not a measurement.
{"formula": "Fr2TlScF6", "space_group": "Fm-3m", "property": "effective masses", "method": {"name": "r²SCAN without spin–orbit coupling or phonons, as the bare bands' conductivity masses, averaged over each edge's carriers at 300 K", "program": "The DFT code and BoltzTraP2 26.3.1", "known_error": "Without spin–orbit coupling, masses in compounds of Tl, Pb, Bi, Po or At can be far off, and in our tests on two lead chalcogenides were about four times the measured ones or more."}, "notes": ["The distance to the next band is the least at one k-point, among the states within 0.1 eV of the edge.", "Spin–orbit coupling on its heavy atoms can change the masses markedly.", "Coordinates of k are in the reciprocal axes of the conventional cell.", "The remaining notes are on the crystal's structure and ground state.", "Nearly all the compounds of Fr from which the hull is built are copies of like elements' compounds, so a missing competing phase is likelier than usual.", "The gap of a halide in r²SCAN is typically 25 to 35% too narrow, by our tests.", "With spin–orbit coupling a gap in r²SCAN is usually too narrow, so it needn't be nearer the real one than the gap without."], "values": {"electron_mass_mₑ": 0.81, "electron_density_of_states_mass_mₑ": 2.5, "effective_density_of_conduction_states_at_300_K_per_cm3": 1e+20, "conduction_bottom_at": "near k = (0.52, 0, 0)", "distance_to_the_next_conduction_band_eV": 0.44, "hole_mass_mₑ": 1.4, "hole_density_of_states_mass_mₑ": 3.2, "effective_density_of_valence_states_at_300_K_per_cm3": 1.5e+20, "valence_top_at": "L", "distance_to_the_next_valence_band_eV": 1.63}, "structure": {"cell": {"a": 9.441}, "sites": [["Fr", "8c", 0.25, 0.25, 0.25], ["Tl", "4a", 0, 0, 0], ["Sc", "4b", 0.5, 0.5, 0.5], ["F", "24e", 0.2858, 0, 0]], "relaxed_in": "r²SCAN", "starting_structure": "a guess, made by putting other elements into another crystal's structure, with its cell estimated from like compounds, by learned potentials and a fit to DFT's volumes"}, "ground_state": {"method": "r²SCAN", "program": "dft", "energy_above_hull_meV_per_atom": 0, "magnetic_order": "none"}, "run_times": {"this_property": ["r²SCAN single point with band energies, 2 runs (10 atoms, 4×4×4 k-mesh): 8 s (bands at 16 k-points) and 19 s (bands at 88 k-points) on 4 vCPUs (Intel Xeon).", "r²SCAN single point with band energies, 3 runs (10 atoms, 4×4×4 k-mesh): from 16 s (bands at 174 k-points) to 33 s (bands at 320 k-points) on 16 vCPUs (Intel Xeon), summing to 80 s.", "BoltzTraP2, band interpolation and Boltzmann transport (10 atoms, 4 bands, 246 irreducible k-points): 5 s on 4 vCPUs (AMD EPYC).", "Together these used 23 vCPU-minutes."]}}